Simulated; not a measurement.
{"material": "amorphous Hf₇₆Sc₁₄Ta₁₀ oxide", "family": "amorphous high-κ oxides", "design": {"base": "Hf", "second": "Sc", "second_percent": 14, "third": "Ta", "third_percent": 10, "fourth": null, "fourth_percent": 0, "nitrogen": 0}, "nominal_atomic_percent": {"Hf": 25.5, "O": 66.44, "Sc": 4.7, "Ta": 3.36}, "method": "One cell of this glass, which learned potentials quenched from the melt and DFT then relaxed. One cell's values scatter about the glass's. Springs kept the hot anions from pairing. So fast a quench leaves more disorder than a real glass has, and the composition may really crystallise or unmix. VASP then calculated the cells in r²SCAN+rVV10 at one k-point, without spin. A cell counts as relaxed if no force is over 0.15 eV/Å. A learned potential proposes how the ions follow a strain or a field, and directions in which it slides are pinned. That can leave one cell's modulus a fifth too high. The moduli are Voigt's averages, an upper bound. Neighbours are counted within 1.32 times the cation's usual distance to its three nearest anions, and their means are over the cations. The mean bond length averages each kind of bond's median. The formation energy is from the elements' crystals and molecules, whose runs had their own cutoff and k-meshes, with no correction. The electrons' responses are plain r²SCAN's. The spectrum is of independent electrons on a finer mesh, with the empty bands raised by HSE06's shift. Tauc's line is fitted where α is 30,000 to 200,000 per cm, and no gap is given where it ends well below the cells' lowest transitions. The index is at 633 nm, from ε∞ in a finite field, with that spectrum's dispersion.", "check_against_measurements": {"summary": "Against measurements on dense films and bulk glasses of oxides and oxynitrides, this method's mean error, and its root-mean-square error in a change, were: density 1% low and 5% (45 cases); Young's modulus 18% low and 21% (29 cases); index 1% high and 3% (34 cases); dielectric constant κ 3% low and 37% (76 cases); Tauc gap 13% low and 23% (31 cases, and 1 with no value). Over amorphous materials of all sorts, they were 1% high and 2% for 50 bond lengths, and 1% high and 13% for 53 coordination numbers. No formation energy or thermal conductivity was compared.", "properties": {"density": {"bar": "met", "least_change_taken_as_resolved": "12%"}, "Young's modulus": {"bar": "missed, with an error in a change of 21% (23% among films), against a bar of 11% and 64% for predicting no change", "least_change_taken_as_resolved": "26%"}, "refractive index": {"bar": "missed, with an error in a change of 4.1% among films, against a bar of 3.5% and 19% for predicting no change", "least_change_taken_as_resolved": "7%"}, "dielectric constant κ": {"bar": "missed, with an error in a change of 37% (45% among films), against a bar of 15% and 90% for predicting no change", "least_change_taken_as_resolved": "57%"}, "Tauc gap": {"bar": "missed, with an error in a change of 23%, against a bar of 9% and 39% for predicting no change", "least_change_taken_as_resolved": "26%"}, "mean bond length": {"bar": "missed, with an error in a change of 2.7% among films, against a bar of 2% and 22% for predicting no change", "least_change_taken_as_resolved": "4%"}, "mean coordination number": {"bar": "missed, with an error in a change of 13% (15% among films), against a bar of 10% and 69% for predicting no change", "least_change_taken_as_resolved": "17%"}}}, "atoms_in_the_cell": {"Hf": 25, "O": 66, "Sc": 4, "Ta": 4}, "density_g_per_cm3": 8.667, "youngs_modulus_gpa": 135.654, "mean_coordination": 6.242, "mean_bond_length_angstrom": 2.087, "formation_energy_ev_per_atom": -3.635, "bulk_modulus_gpa": 125.934, "shear_modulus_gpa": 51.366, "failures": [], "structure_from_the_learned_potential": {"cubic_cell_side_angstrom": 10.728, "positions_angstrom": {"Hf": [[2.023, 1.317, 2.375], [7.204, 1.579, 9.715], [1.959, 4.318, 0.161], [8.893, 8.414, 1.445], [10.173, 4.009, 8.646], [2.086, 2.873, 5.986], [5.487, 3.868, 1.631], [4.902, 2.116, 7.419], [7.669, 3.166, 6.001], [7.372, 6.093, 7.237], [9.57, 0.317, 4.267], [9.759, 8.158, 6.091], [4.961, 6.046, 4.932], [7.469, 8.53, 9.439], [1.778, 9.283, 0.769], [7.447, 10.708, 6.86], [1.495, 10.317, 7.151], [8.149, 5.751, 3.57], [2.767, 4.476, 3.164], [6.798, 8.751, 3.925], [7.299, 0.927, 2.094], [4.416, 8.771, 7.317], [4.758, 1.33, 4.27], [3.455, 8.851, 4.053], [0.908, 6.953, 3.038]], "O": [[3.166, 3.238, 7.765], [5.187, 8.182, 5.276], [1.197, 4.161, 4.496], [1.01, 1.385, 6.597], [6.344, 0.069, 3.864], [0.017, 9.862, 5.419], [8.62, 1.32, 5.736], [9.219, 8.777, 10.274], [0.44, 7.124, 5.015], [6.263, 0.384, 0.433], [8.694, 1.141, 0.421], [0.481, 1.379, 3.727], [5.46, 8.874, 9.054], [10.26, 6.311, 7.532], [1.888, 5.688, 1.708], [3.29, 0.094, 3.566], [0.496, 0.06, 9.047], [8.44, 4.341, 7.497], [3.072, 6.667, 3.901], [8.196, 9.496, 5.37], [5.286, 6.568, 7.169], [0.506, 0.334, 1.122], [5.523, 10.445, 6.718], [0.101, 8.046, 1.591], [7.034, 1.907, 7.621], [5.042, 8.823, 2.795], [1.157, 3.168, 1.891], [10.181, 5.485, 3.123], [8.594, 7.782, 3.482], [3.659, 8.625, 0.395], [5.69, 5.7, 0.705], [6.719, 3.346, 10.697], [2.848, 9.222, 5.961], [3.058, 2.557, 3.809], [3.571, 4.821, 5.892], [9.068, 3.971, 4.763], [2.944, 0.354, 0.78], [0.627, 3.983, 7.001], [9.231, 4.437, 10.397], [9.291, 2.163, 8.947], [0.82, 2.808, 9.979], [3.151, 10.004, 8.381], [1.992, 8.763, 2.725], [6.882, 8.409, 0.721], [7.784, 10.467, 8.772], [8.479, 10.064, 2.676], [5.587, 4.111, 7.88], [2.824, 6.88, 7.776], [5.103, 1.346, 9.21], [7.417, 6.337, 9.346], [0.382, 8.621, 7.573], [8.651, 6.446, 5.601], [0.817, 5.399, 9.541], [4.748, 4.679, 3.374], [3.602, 1.413, 6.036], [7.45, 4.354, 2.222], [1.288, 8.076, 9.998], [3.513, 3.585, 1.312], [6.684, 5.019, 5.471], [6.321, 6.747, 3.473], [3.436, 5.007, 9.684], [5.862, 2.479, 5.499], [8.762, 1.913, 3.075], [5.652, 2.094, 2.571], [8.452, 6.43, 1.379], [7.929, 8.094, 7.451]], "Sc": [[4.447, 10.415, 10.216], [10.499, 5.242, 5.641], [10.276, 3.287, 3.2], [5.154, 7.6, 1.215]], "Ta": [[10.475, 1.207, 10.223], [7.655, 5.201, 0.224], [3.961, 5.059, 7.876], [1.088, 7.051, 8.523]]}}, "structure_relaxed_by_dft": {"cubic_cell_side_angstrom": 10.715, "positions_angstrom": {"Hf": [[2.021, 1.318, 2.382], [7.194, 1.573, 9.704], [1.949, 4.308, 0.166], [8.879, 8.408, 1.445], [10.161, 3.983, 8.646], [2.075, 2.872, 5.973], [5.473, 3.869, 1.625], [4.893, 2.103, 7.407], [7.653, 3.163, 5.999], [7.377, 6.084, 7.236], [9.54, 0.318, 4.262], [9.748, 8.149, 6.072], [4.965, 6.041, 4.918], [7.463, 8.524, 9.432], [1.763, 9.264, 0.775], [7.441, 10.703, 6.854], [1.504, 10.314, 7.126], [8.142, 5.741, 3.571], [2.767, 4.478, 3.172], [6.803, 8.754, 3.918], [7.274, 0.932, 2.089], [4.418, 8.761, 7.303], [4.746, 1.333, 4.267], [3.457, 8.837, 4.042], [0.897, 6.935, 3.03]], "O": [[3.162, 3.234, 7.743], [5.194, 8.185, 5.273], [1.188, 4.163, 4.491], [0.975, 1.389, 6.567], [6.331, 0.077, 3.868], [0.019, 9.85, 5.394], [8.608, 1.324, 5.735], [9.213, 8.81, 10.267], [0.44, 7.101, 5.011], [6.258, 0.36, 0.428], [8.68, 1.151, 0.436], [0.472, 1.38, 3.715], [5.459, 8.869, 9.04], [10.219, 6.321, 7.531], [1.884, 5.681, 1.708], [3.284, 0.089, 3.565], [0.525, 0.06, 9.02], [8.452, 4.333, 7.477], [3.084, 6.66, 3.889], [8.189, 9.498, 5.36], [5.285, 6.564, 7.155], [0.496, 0.307, 1.132], [5.512, 10.459, 6.71], [0.095, 8.026, 1.587], [7.026, 1.91, 7.613], [5.044, 8.826, 2.792], [1.16, 3.172, 1.896], [10.161, 5.462, 3.116], [8.612, 7.775, 3.493], [3.65, 8.619, 0.405], [5.693, 5.699, 0.701], [6.721, 3.345, 10.691], [2.851, 9.199, 5.954], [3.055, 2.558, 3.811], [3.572, 4.809, 5.87], [9.053, 3.962, 4.754], [2.929, 0.36, 0.778], [0.641, 3.994, 7.007], [9.239, 4.43, 10.395], [9.278, 2.143, 8.934], [0.818, 2.786, 9.987], [3.161, 10.006, 8.366], [1.979, 8.743, 2.728], [6.878, 8.386, 0.723], [7.762, 10.463, 8.77], [8.44, 10.045, 2.679], [5.607, 4.11, 7.857], [2.821, 6.862, 7.771], [5.106, 1.359, 9.208], [7.42, 6.332, 9.335], [0.399, 8.614, 7.538], [8.64, 6.434, 5.59], [0.821, 5.381, 9.523], [4.758, 4.673, 3.368], [3.575, 1.398, 6.033], [7.446, 4.344, 2.215], [1.278, 8.07, 9.982], [3.504, 3.585, 1.322], [6.682, 5.011, 5.456], [6.319, 6.754, 3.46], [3.447, 4.972, 9.674], [5.843, 2.474, 5.497], [8.737, 1.906, 3.083], [5.634, 2.09, 2.56], [8.451, 6.422, 1.396], [7.925, 8.091, 7.439]], "Sc": [[4.427, 10.412, 10.197], [10.473, 5.23, 5.647], [10.255, 3.282, 3.183], [5.143, 7.59, 1.221]], "Ta": [[10.462, 1.183, 10.213], [7.653, 5.193, 0.231], [3.965, 5.051, 7.86], [1.078, 7.042, 8.509]]}}, "run_times": ["melt and quench on the learned potential PET-MAD-S 1.6 (with VASP's single points, to correct its pressure), 6 runs (98 to 101 atoms): 8,117 to 9,572 s each on 4 vCPUs (AMD EPYC).", "r²SCAN+rVV10 relaxation in VASP, 6 runs (98 to 101 atoms): 520 to 2,712 s each on 16 vCPUs (AMD EPYC, Intel Xeon).", "r²SCAN response to a field in VASP, 4 runs (98 to 101 atoms): 1,311 to 2,227 s each on 16 vCPUs (AMD EPYC, Intel Xeon).", "r²SCAN+rVV10 force constants in VASP, 4 runs (98 to 101 atoms): 949 to 1,252 s each on 16 vCPUs (AMD EPYC, Intel Xeon).", "r²SCAN+rVV10 elastic constants in VASP, 6 runs (98 to 101 atoms): 1,025 to 3,002 s each on 16 vCPUs (AMD EPYC, Intel Xeon).", "HSE06 levels in VASP, 4 runs (98 to 101 atoms): 220 to 345 s each on 16 vCPUs (AMD EPYC, Intel Xeon).", "r²SCAN optical spectrum in VASP, 4 runs (98 to 101 atoms): 717 to 2,158 s each on 16 vCPUs (AMD EPYC)."]}